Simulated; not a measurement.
{"material": "amorphous SiO₂/largely crystalline HfO₂ with an oxide layer of 75% Ho and 25% Ti", "family": "dipole layers between amorphous silica and largely crystalline hafnia", "design": {"dopant": "Ti", "codopant": "Ho", "share": 75}, "added_cations_1e14_per_cm2": {"Ho": 5.44, "Ti": 1.81}, "method": "Learned potentials made this structure. NEP89 quenched the two films, and PET-MAD relaxed them, and then, with every mass set to 25 u, melted the middle of the stack at 5000 K, held it at 3200 K for 4.5 ps, cooled it to 1400 K in 9 ps and then to 100 K, and relaxed it. r²SCAN in our DFT code at 500 eV (PAW, Γ point, dipole correction) then relaxed it for up to 12 steps, towards 0.12 eV/Å. Atoms tagged 0 stayed where the potentials put them, and those tagged 2 moved as one body. The undoped stacks' and crystalline oxides' values were calculated beforehand in our DFT code, with the same PAW files. A threshold shift is the vacuum step of a blank, which is the same stack with a layer of HfO₂, less this stack's. The learned potential is poor for open 4f shells, so it melted Y in place of Ho, and only the DFT relaxation tells the two apart. There Ho is trivalent, with its 4f electrons held in the core, so their levels are left out of the gap.", "check_against_measurements": "This method missed its check: for six elements, differences between mean shifts were 0.32 V off, where 0.25 was allowed and predicting no change gives 0.44. That supports a large change's direction, and not its size. The other quantities are unchecked. No measured shift was compared for Ho. Measured with Ti alone, in other stacks: about +0.25 V for 1 nm of its oxide (Maeng et al., Applied Physics Letters 96, 082905, 2010).", "limits": "There is no silicon channel, gate metal or fixed charge, and the layer was put at the interface by hand. The potentials have no explicit long-range electrostatics. PET-MAD's energies favour large dipoles more than r²SCAN's do, so it probably exaggerates differences between layers. The slab's free faces can set its gap. The melt's height is fixed by an assumed volume for each oxide, which the added thickness mostly repeats.", "note": "This is one small glass. Its step scatters from glass to glass by 0.6 to 1.2 V, depending on the layer, so only the mean of many is a prediction. A state's shares are as our DFT code divides it among the atoms, and another division would give other shares.", "caution": "Some of these results are doubtful; see the notes after them.", "zero_of_the_shifts": "The blank only adds HfO₂ to HfO₂, which should shift nothing, yet its vacuum step lies 0.26 ± 0.05 V from that of the stack with no layer, for an unknown cause. So the zero of these shifts is unsure by about that much, and those from the blank were mostly more negative than the measured ones. This layer's mean shift is negative from the blank and positive from the stack with no layer, so the calculation doesn't show which way it moves a threshold.", "threshold_shift_of_all_cells_V": {"mean": -0.199, "standard_error": 0.074, "cells": 127, "mean_from_the_stack_with_no_layer": 0.061}, "r2SCAN": {"vacuum_step_hafnia_less_silica_eV": -0.91, "slab_gap_eV": 3.142, "highest_filled_state_shares": {"Si": 0.0, "O": 0.94, "Hf": 0.01, "Ho": 0.04, "Ti": 0.0}, "lowest_empty_state_shares": {"Si": 0.0, "O": 0.24, "Hf": 0.05, "Ho": 0.01, "Ti": 0.7}, "threshold_shift_V": -1.022, "largest_force_left_eV_per_angstrom": 0.097, "dopants": {"Ho": {"effective_coordination_number": 4.86, "oxygen_bond_angstrom": 2.24, "share_of_its_oxygens_on_Si": 0.45, "share_of_its_oxygens_on_Hf": 0.45}, "Ti": {"effective_coordination_number": 4.88, "oxygen_bond_angstrom": 1.887, "share_of_its_oxygens_on_Si": 0.0, "share_of_its_oxygens_on_Hf": 0.9}}, "Si_O_Si_bridges": 44, "oxygens_on_one_Si": 8, "O_O_bonds": 0}, "structure_from_the_learned_potentials": {"cell_angstrom": [10.5, 10.5, 29.0], "elements": "Si O O O O Si Si O O O Si O Si O O Si Si O Si Si O O O O O O O Si O O Si O O O O O O O Si O Si Si O O Si O Si O O O O Si O O O O Si O O O Si O O Si O O Si O O Si Si Si O Hf Hf O O O O O O O O Hf O Hf O O O O O Hf O Hf O Hf O O O O O Hf Hf O O Hf Hf O O O O O Hf Hf O O O O Hf Hf O O O O Hf Hf O O O O Hf Hf O O Hf Hf O Hf Hf O O O Hf O O Ho Ho O O O Ho O O O Ho O O O Ho Ti O Ho Ti O O", "tags": "000001011011011100101010101100101100001101100101011011011110000110100100221222121111112221212121122121112212111222111122122112111222222112212211111111111111111111111", "positions_angstrom": [[2.89, 8.423, 5.742], [7.888, 6.806, 6.09], [8.286, 2.009, 7.068], [9.665, 8.575, 5.594], [4.387, 8.602, 5.166], [8.504, 1.907, 12.238], [6.776, 9.222, 8.623], [4.268, 3.836, 9.461], [0.639, 2.877, 12.912], [8.072, 8.752, 7.76], [9.812, 8.32, 10.748], [10.479, 6.878, 10.2], [1.938, 3.24, 6.809], [7.136, 0.02, 9.541], [9.151, 5.725, 13.393], [8.981, 6.326, 9.73], [1.843, 8.073, 8.283], [3.144, 2.26, 6.329], [8.095, 5.058, 12.363], [1.388, 6.0, 6.284], [5.861, 2.13, 10.506], [4.971, 0.527, 5.577], [1.846, 7.064, 12.374], [1.742, 9.541, 5.385], [8.269, 5.335, 10.785], [8.966, 5.626, 8.278], [8.38, 7.828, 10.076], [10.356, 2.474, 14.276], [0.643, 9.047, 7.742], [0.4, 2.81, 6.505], [10.458, 0.852, 10.113], [2.182, 4.626, 6.046], [4.206, 7.538, 11.542], [8.094, 3.421, 12.458], [7.006, 9.18, 5.332], [5.868, 2.868, 6.021], [1.496, 6.551, 7.815], [10.315, 5.756, 5.986], [2.654, 7.113, 10.995], [5.96, 8.183, 9.617], [8.16, 8.385, 6.165], [6.301, 0.622, 10.804], [7.287, 0.773, 12.13], [10.125, 0.452, 6.114], [8.85, 5.644, 6.655], [1.317, 1.15, 10.932], [0.329, 9.528, 6.204], [2.22, 8.243, 9.857], [4.987, 1.571, 8.08], [9.296, 1.703, 10.868], [2.791, 5.794, 10.054], [9.874, 1.693, 7.086], [10.19, 9.764, 10.182], [5.093, 10.114, 11.145], [2.157, 7.042, 5.306], [6.671, 5.356, 13.132], [5.455, 8.506, 11.113], [2.059, 3.609, 10.985], [6.492, 8.325, 12.35], [5.635, 9.435, 7.496], [4.702, 1.822, 6.488], [6.578, 3.609, 8.382], [3.113, 8.473, 7.359], [2.721, 4.221, 9.682], [9.213, 1.392, 13.618], [1.97, 3.516, 8.394], [1.861, 2.336, 11.952], [10.328, 1.296, 8.571], [8.047, 4.34, 6.191], [5.398, 2.786, 9.104], [7.188, 3.207, 6.913], [5.518, 9.542, 5.883], [3.424, 1.961, 22.006], [10.423, 0.491, 23.399], [3.34, 9.438, 19.737], [6.919, 1.961, 22.01], [5.168, 4.448, 23.776], [5.174, 6.89, 23.826], [1.586, 5.679, 19.628], [5.175, 9.698, 23.772], [4.922, 8.442, 15.717], [7.066, 10.387, 15.088], [5.315, 5.621, 18.958], [3.941, 10.161, 16.635], [2.991, 4.245, 14.887], [10.088, 5.143, 19.684], [10.42, 4.489, 21.819], [10.418, 7.212, 22.013], [10.429, 9.74, 21.814], [1.707, 0.34, 20.074], [1.676, 9.695, 23.77], [1.346, 7.213, 17.995], [3.421, 4.49, 21.82], [3.282, 4.526, 19.472], [10.421, 1.964, 22.012], [6.762, 4.137, 19.598], [0.985, 6.527, 16.065], [3.422, 7.21, 22.016], [8.669, 4.448, 23.774], [6.06, 10.272, 17.382], [6.926, 7.208, 22.007], [6.764, 1.485, 16.372], [4.772, 6.685, 17.311], [8.707, 8.53, 20.156], [1.676, 1.637, 23.822], [3.424, 0.491, 23.397], [9.232, 2.24, 18.343], [8.668, 6.893, 23.834], [7.384, 7.777, 14.857], [1.859, 3.096, 20.188], [8.672, 3.401, 20.113], [3.428, 9.735, 21.815], [6.922, 5.742, 23.403], [8.67, 3.078, 22.301], [0.669, 1.426, 17.88], [7.923, 5.832, 19.694], [3.568, 0.516, 18.445], [9.764, 3.721, 15.12], [6.92, 0.493, 23.401], [8.671, 8.328, 22.298], [4.666, 1.318, 15.796], [1.669, 4.445, 23.774], [8.676, 9.701, 23.766], [9.165, 0.753, 19.593], [0.309, 10.429, 16.188], [1.671, 8.326, 22.298], [0.422, 9.158, 17.838], [1.685, 8.334, 20.078], [5.178, 8.415, 20.165], [5.169, 1.642, 23.829], [5.171, 3.081, 22.301], [5.174, 8.326, 22.3], [1.665, 6.887, 23.828], [6.922, 9.738, 21.818], [10.417, 5.741, 23.404], [7.044, 7.619, 19.65], [2.95, 3.222, 17.96], [1.672, 3.079, 22.299], [3.419, 5.74, 23.406], [5.036, 3.33, 20.165], [8.67, 1.641, 23.828], [6.923, 4.486, 21.819], [10.417, 9.803, 19.721], [7.234, 2.973, 17.911], [10.008, 9.145, 14.894], [1.555, 4.291, 16.366], [5.5, 7.026, 13.882], [6.698, 7.674, 17.694], [5.648, 5.774, 15.78], [3.479, 8.358, 17.948], [0.343, 7.175, 13.962], [10.052, 6.707, 18.508], [3.015, 5.774, 17.621], [8.787, 1.095, 16.71], [7.72, 4.807, 15.2], [0.831, 1.668, 15.241], [10.301, 3.973, 18.1], [6.624, 3.001, 15.048], [8.221, 9.432, 13.537], [2.115, 1.766, 18.897], [3.193, 1.964, 12.731], [4.358, 2.858, 14.292], [6.676, 8.912, 16.2], [2.195, 9.933, 15.85], [9.756, 8.398, 12.338]]}, "structure_after_r2SCAN": {"cell_angstrom": [10.5, 10.5, 29.0], "elements": "Si O O O O Si Si O O O Si O Si O O Si Si O Si Si O O O O O O O Si O O Si O O O O O O O Si O Si Si O O Si O Si O O O O Si O O O O Si O O O Si O O Si O O Si O O Si Si Si O Hf Hf O O O O O O O O Hf O Hf O O O O O Hf O Hf O Hf O O O O O Hf Hf O O Hf Hf O O O O O Hf Hf O O O O Hf Hf O O O O Hf Hf O O O O Hf Hf O O Hf Hf O Hf Hf O O O Hf O O Ho Ho O O O Ho O O O Ho O O O Ho Ti O Ho Ti O O", "tags": "000001011011011100101010101100101100001101100101011011011110000110100100221222121111112221212121122121112212111222111122122112111222222112212211111111111111111111111", "positions_angstrom": [[2.89, 8.423, 5.742], [7.888, 6.806, 6.09], [8.286, 2.009, 7.068], [9.665, 8.575, 5.594], [4.387, 8.602, 5.166], [8.457, 1.65, 12.243], [6.776, 9.222, 8.623], [4.268, 3.802, 9.494], [0.613, 2.534, 12.892], [8.072, 8.752, 7.76], [9.783, 8.204, 10.747], [10.502, 6.8, 10.182], [1.938, 3.24, 6.809], [7.113, 0.001, 9.546], [9.201, 5.471, 13.342], [9.02, 6.194, 9.764], [1.843, 8.073, 8.283], [3.144, 2.26, 6.329], [8.174, 4.811, 12.302], [1.388, 6.0, 6.284], [5.839, 2.064, 10.512], [4.971, 0.527, 5.577], [1.836, 6.929, 12.389], [1.742, 9.541, 5.385], [8.434, 5.042, 10.735], [8.966, 5.626, 8.278], [8.335, 7.635, 10.16], [10.317, 2.062, 14.227], [0.643, 9.047, 7.742], [0.4, 2.81, 6.505], [10.386, 0.726, 10.073], [2.182, 4.626, 6.046], [4.173, 7.402, 11.468], [8.13, 3.178, 12.576], [7.006, 9.18, 5.332], [5.868, 2.868, 6.021], [1.496, 6.551, 7.815], [10.315, 5.756, 5.986], [2.597, 7.02, 10.992], [5.968, 8.144, 9.579], [8.16, 8.385, 6.165], [6.227, 0.539, 10.804], [7.193, 0.598, 12.134], [10.125, 0.452, 6.114], [8.85, 5.644, 6.655], [1.273, 0.972, 10.841], [0.329, 9.528, 6.204], [2.201, 8.181, 9.864], [4.987, 1.571, 8.08], [9.222, 1.548, 10.852], [2.698, 5.687, 10.079], [9.874, 1.693, 7.086], [10.072, 9.643, 10.113], [5.035, 10.002, 11.108], [2.157, 7.042, 5.306], [6.706, 5.108, 12.964], [5.408, 8.394, 11.072], [2.07, 3.427, 11.005], [6.42, 8.136, 12.308], [5.635, 9.435, 7.496], [4.702, 1.822, 6.488], [6.578, 3.609, 8.382], [3.113, 8.473, 7.359], [2.704, 4.122, 9.724], [9.18, 1.003, 13.551], [1.97, 3.516, 8.394], [1.841, 2.098, 11.898], [10.328, 1.296, 8.571], [8.047, 4.34, 6.191], [5.408, 2.768, 9.118], [7.188, 3.207, 6.913], [5.518, 9.542, 5.883], [3.154, 1.258, 21.872], [10.154, -0.212, 23.266], [3.095, 8.791, 19.607], [6.65, 1.258, 21.877], [4.899, 3.745, 23.642], [4.905, 6.186, 23.693], [1.368, 5.015, 19.503], [4.906, 8.995, 23.639], [4.775, 7.917, 15.58], [6.836, 9.897, 14.984], [5.151, 5.003, 18.78], [3.769, 9.595, 16.526], [2.779, 3.737, 14.86], [9.857, 4.544, 19.579], [10.151, 3.786, 21.685], [10.148, 6.509, 21.88], [10.159, 9.037, 21.681], [1.436, -0.34, 19.909], [1.406, 8.992, 23.636], [1.177, 6.613, 17.91], [3.151, 3.786, 21.687], [3.068, 3.882, 19.343], [10.152, 1.26, 21.879], [6.532, 3.489, 19.485], [0.827, 6.007, 15.983], [3.152, 6.507, 21.883], [8.4, 3.745, 23.641], [5.882, 9.739, 17.285], [6.656, 6.505, 21.874], [6.56, 0.958, 16.266], [4.582, 6.075, 17.126], [8.413, 7.86, 20.025], [1.406, 0.934, 23.689], [3.155, -0.212, 23.264], [9.02, 1.64, 18.235], [8.398, 6.19, 23.7], [7.268, 7.362, 14.738], [1.623, 2.439, 20.065], [8.427, 2.725, 20.001], [3.158, 9.032, 21.682], [6.652, 5.039, 23.269], [8.4, 2.375, 22.168], [0.461, 0.886, 17.754], [7.714, 5.173, 19.563], [3.361, -0.111, 18.346], [9.65, 3.277, 15.058], [6.651, -0.21, 23.268], [8.402, 7.625, 22.165], [4.46, 0.796, 15.734], [1.4, 3.742, 23.641], [8.406, 8.998, 23.633], [8.974, 0.067, 19.394], [0.196, 9.951, 16.125], [1.401, 7.623, 22.165], [0.288, 8.593, 17.7], [1.462, 7.658, 19.947], [4.895, 7.72, 20.037], [4.9, 0.938, 23.695], [4.901, 2.377, 22.167], [4.905, 7.623, 22.166], [1.396, 6.184, 23.695], [6.652, 9.035, 21.684], [10.147, 5.038, 23.271], [6.76, 6.931, 19.528], [2.708, 2.61, 17.845], [1.403, 2.376, 22.165], [3.149, 5.037, 23.272], [4.785, 2.696, 20.026], [8.4, 0.938, 23.694], [6.653, 3.783, 21.686], [10.137, 9.067, 19.59], [7.008, 2.363, 17.807], [9.806, 8.696, 14.888], [1.343, 3.761, 16.307], [5.458, 6.682, 13.724], [6.454, 7.102, 17.571], [5.5, 5.261, 15.546], [3.284, 7.752, 17.786], [0.298, 6.891, 13.959], [9.872, 6.176, 18.478], [2.835, 5.165, 17.524], [8.604, 0.582, 16.548], [7.563, 4.25, 14.969], [0.758, 1.229, 15.198], [10.047, 3.401, 17.994], [6.438, 2.485, 14.923], [8.121, 9.09, 13.504], [1.895, 1.122, 18.801], [3.174, 1.642, 12.62], [4.188, 2.399, 14.313], [6.515, 8.39, 16.113], [2.04, 9.374, 15.686], [9.79, 8.264, 12.33]]}, "notes_on_the_results": {"known_limit": "Where our DFT code holds a lanthanide's 4f shell in the core, it uses pslibrary's PAW files with an added f projector. That projector was set by agreement with VASP, so a repeat in VASP isn't wholly independent. "}, "run_times": ["melt and quench of 2 cells with the learned potential PET-MAD, 64 runs (165 atoms): 2,099 to 6,058 s each on 4 vCPUs (AMD EPYC, Intel Xeon).", "r²SCAN relaxation in our DFT code, 128 runs (165 atoms): 140 to 911 s each on 16 vCPUs (AMD EPYC, Intel Xeon).", "HSE06 single point in our DFT code, 4 runs (165 atoms): 481 to 736 s each on 16 vCPUs (AMD EPYC)."]}